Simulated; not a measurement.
{"formula": "YB2C", "space_group": "P4_2/mbc", "property": "optical response and colour of a metal", "method": {"name": "r²SCAN", "program": "dft", "known_error": "In our tests on 21 metals, its reflectance near 633 nm missed the measured one by 4 percentage points in the median, but by 19 to 28 in copper, TiN and AuAl₂, and in an earlier test by 38 in VN."}, "notes": ["The spectrum is that of independent particles, without local fields or spin–orbit coupling. The free electrons' damping isn't calculated, but taken as 0.1 eV. The transitions between bands are smeared by 0.1 eV, and their lifetimes, which would smooth peaks and dips, are left out.", "A reflectance is a flat surface's at normal incidence, and the colour is that of its mirror reflection in daylight. They and ε are means over polarisations. The film is free-standing and has that mean ε, and the sunlight is AM1.5G. The sphere is far smaller than the wavelength, and a value for a range is a mean over photon energy.", "The lowest plasmon is taken as the first energy at which ε₁ rises through zero with an ε₂ under 2, or under 5 if that zero is sharp. The strongest peak of energy loss can lie far higher. Over 8 eV ε₁ often grazes zero, so the plasmon can be many eV wide, and another zero could have counted. Its energy hasn't been tested against measurement."], "structure": {"cell": {"a": 6.789, "c": 7.483}, "sites": [["Y", "8g", 0.1908, 0.6908, 0.25], ["B", "8h", 0.0344, 0.1514, 0], ["B", "8h", 0.0948, 0.4025, 0], ["C", "8h", 0.1772, 0.9593, 0]], "relaxed_in": "r²SCAN", "starting_structure": "a calculated one from the Materials Project"}, "values": {"unscreened_plasma_energy_of_free_electrons_eV": 2.19, "least_unscreened_plasma_energy_over_polarisations_eV": 1.83, "polarisation_of_plasmon_and_onset": "along c", "lowest_plasmon_eV": 17.24, "interband_onset_eV": null, "reflectance_percent": {"450 nm": 28, "550 nm": 31, "633 nm": 38, "650 nm": 40}, "permittivity_at_633_nm": {"ε1": 0.1, "ε2": 7.3}, "interband_ε2": {"0.5 eV": 99, "0.75 eV": 27, "1 eV": 20, "1.25 eV": 15, "1.5 eV": 12, "2 eV": 7.0, "3 eV": 5.3, "5 eV": 7.2}, "colour_CIELAB": {"L*": 64, "a*": 2, "b*": 7, "C*": 7}, "sunlight_absorbed_by_an_opaque_piece_percent": 53, "daylight_through_a_10_nm_film_percent": 52, "width_of_hyperbolic_range_eV": 0.0, "absorption_of_a_small_sphere_in_water_um2_per_um3": {"400 to 700 nm": 22, "700 to 1350 nm": 10}, "mean_interband_ε2_from_800_to_2500_nm": 26}, "ground_state": {"method": "r²SCAN", "program": "dft", "energy_above_hull_meV_per_atom": 0, "magnetic_order": "none"}, "notes_on_the_results": {"notes": ["The free electrons' plasma energy is 2.19 eV (1.8 across c and 2.8 along c). The plasmon is given for light polarised along c, where the crystal conducts best. That polarisation's ε₁ first rises through zero at 2.23 eV, but with an ε₂ of 5.7 that is too damped to count as a plasmon. The lowest zero that is sharp, or has little loss, is the plasmon at 17.24 eV.", "Up to 8 eV, the mean ε₂ of the transitions between bands has a local peak of 8.7 at 5.6 eV. For light polarised along c, the ε₂ of the transitions between bands is already over 1 at 0.3 eV, the lowest energy that is looked at, so no onset is given. A clear window, in which it stays under 1 just above the plasmon, is looked for only where the plasmon lies under 5 eV.", "At 633 nm, by axis, ε is 1.4 + 7.7i across c and −2.5 + 6.5i along c. Depending on the polarisation, it reflects 34% across c and 46% along c, a contrast of 11 points by the unrounded values.", "The absorption of a small sphere of it in water has no strong, clear peak between 0.5 and 5 eV. The sphere's plasmon needs ε₁ near −3.5 and a small ε₂.", "From 1.64 eV to 2.22 eV, ε₁ is negative for one polarisation and positive for another, and that is the widest of several such stretches. But to count as hyperbolic it has to be larger in size than ε₂ in both, and no such range is 0.05 eV wide. Within that stretch it comes nearest at 2.04 eV, where ε is 2.2 + 7.1i across c and −1.8 + 6.1i along c."]}, "run_times": {"this_property": ["r²SCAN single point with independent-particle optics (32 atoms, 192 k-points, 48-point k-mesh for the optics, 239 bands, k·p interpolation between the k-points): 42 s on 16 vCPUs (AMD EPYC)."]}}